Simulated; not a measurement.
{"series": "dissociative adsorption, as the crystal changes (reaction: GaCl₃(g) → GaCl₂* + Cl*; face: (11-20); cover of the other sites: none; site: two bonded surface atoms)", "what_changes": "the crystal", "about": "These values are gathered from the members' own records, and the series may have further members that aren't given here. A pair of members is compared in the methods that have both. The methods disagree on it if two put it in opposite orders, each by more than any stated margin, and it's otherwise too close to tell if one is within that margin. Signs are counted likewise. A percentage is null where the mean size is within the margin. Agreement between methods doesn't show that they're right.", "quantities": [{"quantity": "the adsorption energy, in eV", "methods_and_checks": ["Plane-wave PAW DFT on slabs in the DFT code, with no zero-point terms. A learned potential proposed the structures, r²SCAN+rVV10 converged them, and any other method is a single point on those. This sort of step missed our check against measurements. Against 3 measured activation energies of hydrides' and HCl's sticking on Si(001) and Ge(001), with zero-point terms added and the lowest of our mechanisms for each, r²SCAN+rVV10 was off by 0.33 eV on average (98% of their mean size), and too low in each. On the same structures the error was 0.26 eV (77%) in HSE06-D3(BJ), 0.21 eV (62%) in rev-vdW-DF2, 0.19 eV (57%) in RPBE. An apparent activation energy of sticking is only a rough measure of the saddle's energy from the gas. RPBE has no dispersion term, so can put a state that dispersion binds, as it does a large adsorbed molecule, far too high. The methods' agreement is therefore also counted without it."], "members": [{"member": "GaN, at two bonded surface atoms (bare Ga and bare N)", "note": "Its own record lists a doubt. In its lowest product a fragment is also bonded to a further atom of the surface, and other members may have missed such a form. Its reaction energy is for the product in which GaCl₂ goes to the N atom and Cl to the Ga atom, and its other values are for a path on which GaCl₂ goes to the Ga atom and Cl to the N atom.", "r²SCAN+rVV10": -3.21, "HSE06-D3(BJ)": -3.37, "rev-vdW-DF2": -2.76, "RPBE": -1.58}, {"member": "InN, at two bonded surface atoms (bare In and bare N)", "note": "Its own record lists a doubt. In its lowest product a bond of the surface's own has opened. In its lowest product a fragment is also bonded to a further atom of the surface, and other members may have missed such a form. Its reaction energy is for the product in which GaCl₂ goes to the N atom and Cl to the In atom, and its other values are for a path on which GaCl₂ goes to the In atom and Cl to the N atom.", "r²SCAN+rVV10": -3.64, "HSE06-D3(BJ)": -3.8, "rev-vdW-DF2": -3.11, "RPBE": -2.02}], "agreement": {"margin": 0.03, "all methods but RPBE": {"on_each_member's_sign": {"agree": 2, "disagree": 0}, "on_each_pair's_order": {"agree": 1, "disagree": 0}}, "all methods": {"on_each_member's_sign": {"agree": 2, "disagree": 0}, "on_each_pair's_order": {"agree": 1, "disagree": 0}}, "HSE06-D3(BJ) against r²SCAN+rVV10": {"on_each_member's_sign": {"agree": 2, "disagree": 0}, "on_each_pair's_order": {"agree": 1, "disagree": 0}, "mean_difference": -0.16, "mean_absolute_difference_as_percent_of_the_mean_size": 4.7, "mean_absolute_difference_in_changes_between_members_as_percent_of_their_mean_size": 0.0}, "rev-vdW-DF2 against r²SCAN+rVV10": {"on_each_member's_sign": {"agree": 2, "disagree": 0}, "on_each_pair's_order": {"agree": 1, "disagree": 0}, "mean_difference": 0.49, "mean_absolute_difference_as_percent_of_the_mean_size": 14.3, "mean_absolute_difference_in_changes_between_members_as_percent_of_their_mean_size": 18.6}, "RPBE against r²SCAN+rVV10": {"on_each_member's_sign": {"agree": 2, "disagree": 0}, "on_each_pair's_order": {"agree": 1, "disagree": 0}, "mean_difference": 1.62, "mean_absolute_difference_as_percent_of_the_mean_size": 47.4, "mean_absolute_difference_in_changes_between_members_as_percent_of_their_mean_size": 2.3}}}, {"quantity": "the reaction energy, in eV", "methods_and_checks": ["Plane-wave PAW DFT on slabs in the DFT code, with no zero-point terms. A learned potential proposed the structures, r²SCAN+rVV10 converged them, and any other method is a single point on those. This sort of step missed our check against measurements. Against 3 measured activation energies of hydrides' and HCl's sticking on Si(001) and Ge(001), with zero-point terms added and the lowest of our mechanisms for each, r²SCAN+rVV10 was off by 0.33 eV on average (98% of their mean size), and too low in each. On the same structures the error was 0.26 eV (77%) in HSE06-D3(BJ), 0.21 eV (62%) in rev-vdW-DF2, 0.19 eV (57%) in RPBE. An apparent activation energy of sticking is only a rough measure of the saddle's energy from the gas. RPBE has no dispersion term, so can put a state that dispersion binds, as it does a large adsorbed molecule, far too high. The methods' agreement is therefore also counted without it."], "members": [{"member": "GaN, at two bonded surface atoms (bare Ga and bare N)", "note": "Its own record lists a doubt. In its lowest product a fragment is also bonded to a further atom of the surface, and other members may have missed such a form. Its reaction energy is for the product in which GaCl₂ goes to the N atom and Cl to the Ga atom, and its other values are for a path on which GaCl₂ goes to the Ga atom and Cl to the N atom.", "r²SCAN+rVV10": -1.84, "HSE06-D3(BJ)": -2.0, "rev-vdW-DF2": -1.49, "RPBE": -0.25}, {"member": "InN, at two bonded surface atoms (bare In and bare N)", "note": "Its own record lists a doubt. In its lowest product a bond of the surface's own has opened. In its lowest product a fragment is also bonded to a further atom of the surface, and other members may have missed such a form. Its reaction energy is for the product in which GaCl₂ goes to the N atom and Cl to the In atom, and its other values are for a path on which GaCl₂ goes to the In atom and Cl to the N atom.", "r²SCAN+rVV10": -2.55, "HSE06-D3(BJ)": -2.66, "rev-vdW-DF2": -2.09, "RPBE": -0.97}], "agreement": {"margin": 0.03, "all methods but RPBE": {"on_each_member's_sign": {"agree": 2, "disagree": 0}, "on_each_pair's_order": {"agree": 1, "disagree": 0}}, "all methods": {"on_each_member's_sign": {"agree": 2, "disagree": 0}, "on_each_pair's_order": {"agree": 1, "disagree": 0}}, "HSE06-D3(BJ) against r²SCAN+rVV10": {"on_each_member's_sign": {"agree": 2, "disagree": 0}, "on_each_pair's_order": {"agree": 1, "disagree": 0}, "mean_difference": -0.135, "mean_absolute_difference_as_percent_of_the_mean_size": 6.2, "mean_absolute_difference_in_changes_between_members_as_percent_of_their_mean_size": 7.0}, "rev-vdW-DF2 against r²SCAN+rVV10": {"on_each_member's_sign": {"agree": 2, "disagree": 0}, "on_each_pair's_order": {"agree": 1, "disagree": 0}, "mean_difference": 0.405, "mean_absolute_difference_as_percent_of_the_mean_size": 18.5, "mean_absolute_difference_in_changes_between_members_as_percent_of_their_mean_size": 15.5}, "RPBE against r²SCAN+rVV10": {"on_each_member's_sign": {"agree": 2, "disagree": 0}, "on_each_pair's_order": {"agree": 1, "disagree": 0}, "mean_difference": 1.58, "mean_absolute_difference_as_percent_of_the_mean_size": 72.2, "mean_absolute_difference_in_changes_between_members_as_percent_of_their_mean_size": 1.4}}}]}